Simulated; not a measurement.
{"formula": "Rb3GdI4Br2", "space_group": "C2", "property": "phonon spectrum", "method": {"name": "harmonic phonons by finite displacements in r²SCAN+rVV10", "program": "Our DFT code for the forces and phonopy 4.13 for the interpolation, with our own scripts for the force constants and sums", "known_error": "In our tests of r²SCAN, 11 of 136 crystals with a measured structure had an imaginary mode, and in 7 crystals whose lowest mode was at 20i to 73i cm⁻¹, VASP's lay within 9 cm⁻¹ of it."}, "notes": ["The force constants are from frozen waves at 6 distinct wavevectors, on a superlattice that is at least 16 Å across.", "The LO–TO splitting is from Born charges and ε∞ found by perturbation theory in our DFT code with PBEsol, on the crystal as relaxed in PBEsol, so the longitudinal modes and the highest frequency are less sure than the rest.", "The optical frequencies at Γ are without the shift of the longitudinal modes.", "The zone's boundary is listed only where a wave doubles the cell.", "The dispersion's lines are in the reciprocal axes of the conventional cell, and run from Γ up to the wave that doubles the primitive cell. A point with * is interpolated, which is least sure for the lowest branches, and can make a real mode imaginary. At ζ = 0 the longitudinal modes have their shift for that direction.", "A negative frequency is an imaginary one.", "Wavevectors q are in the reciprocal axes of the conventional cell. After ≡ comes the shortest equivalent one.", "The values leave out spin–orbit coupling.", "The remaining notes are on the crystal's structure and ground state.", "The gap of a halide in r²SCAN+rVV10 is typically 25 to 35% too narrow, by our tests.", "With spin–orbit coupling a gap in r²SCAN+rVV10 is usually too narrow, so it needn't be nearer the real one than the gap without.", "r²SCAN+rVV10 can choose the wrong magnetic order, or give one to a crystal that really has none."], "caution": "Some of these results are doubtful; see the notes after them.", "structure": {"cell": {"a": 8.716, "b": 14.293, "c": 8.347, "beta": 111.93}, "sites": [["Rb", "2a", 0, 0, 0], ["Rb", "2a", 0, 0.3258, 0], ["Rb", "2b", 0, 0.8676, 0.5], ["Gd", "2a", 0, 0.6531, 0], ["I", "4c", 0.1891, 0.6596, 0.7548], ["I", "4c", 0.2322, 0.8021, 0.2366], ["Br", "4c", 0.2211, 0.5143, 0.1998]], "relaxed_in": "r²SCAN+rVV10", "starting_structure": "a calculated one, made by putting other elements into a structure from the Materials Project or the Crystallography Open Database and relaxing it with the learned potential PET-OMat"}, "values": {"has_imaginary_modes": null, "highest_frequency_cm-1": 166, "optical_frequencies_at_gamma_cm-1": [18, 39, 44, 44, 48, 51, 57, 60, 61, 64, 65, 67, 71, 76, 77, 85, 89, 90, 93, 96, 98, 101, 102, 116, 128, 146, 149], "highest_longitudinal_frequency_at_gamma_cm-1": 166, "frequencies_at_zone_boundary_cm-1": {"q = (1/2, 1/2, 1/2)": [-7, 20, 26, 28, 31, 37, 38, 41, 52, 54, 58, 61, 64, 68, 71, 75, 76, 79, 85, 88, 92, 95, 97, 99, 101, 103, 119, 136, 147, 155], "q = (1, 0, 0) ≡ (0, 1, 0)": [8, 21, 26, 29, 31, 35, 42, 44, 50, 53, 55, 60, 64, 66, 72, 73, 75, 81, 83, 90, 92, 94, 95, 97, 104, 105, 123, 128, 148, 163], "q = (1, 0, 1/2) ≡ (0, 1, 1/2)": [10, 21, 29, 30, 33, 36, 39, 42, 47, 50, 59, 60, 68, 70, 71, 72, 73, 83, 87, 87, 91, 94, 96, 97, 102, 106, 119, 134, 149, 154], "q = (1/2, 1/2, 0)": [12, 23, 25, 31, 35, 37, 38, 46, 48, 51, 58, 59, 62, 64, 72, 73, 77, 83, 85, 88, 91, 94, 96, 98, 102, 107, 120, 130, 148, 157], "q = (0, 0, 1/2)": [14, 16, 21, 23, 37, 43, 45, 45, 47, 54, 57, 58, 65, 66, 67, 74, 76, 82, 85, 89, 91, 94, 96, 98, 101, 103, 117, 133, 149, 159]}, "dispersion_cm-1": {"(ζ, 0, 0)": {"ζ = 0": [0, 0, 0, 18, 40, 44, 44, 48, 51, 58, 61, 61, 64, 65, 67, 71, 76, 77, 86, 90, 90, 93, 98, 101, 102, 106, 116, 131, 149, 160], "ζ = 1/2*": [19, 22, 26, 30, 32, 36, 41, 44, 48, 50, 58, 60, 63, 68, 71, 72, 77, 83, 86, 87, 91, 92, 96, 99, 102, 106, 120, 130, 150, 156], "ζ = 1": [8, 21, 26, 29, 31, 35, 42, 44, 50, 53, 55, 60, 64, 66, 72, 73, 75, 81, 83, 90, 92, 94, 95, 97, 104, 105, 123, 128, 148, 163]}, "(0, ζ, 0)": {"ζ = 0": [0, 0, 0, 18, 39, 44, 44, 49, 51, 57, 60, 61, 64, 65, 67, 73, 76, 77, 85, 89, 91, 96, 98, 100, 103, 104, 119, 128, 146, 166], "ζ = 1/2*": [7, 14, 22, 25, 30, 37, 44, 51, 51, 55, 57, 61, 61, 65, 71, 73, 74, 81, 86, 90, 91, 95, 97, 97, 104, 104, 121, 128, 147, 165], "ζ = 1": [8, 21, 26, 29, 31, 35, 42, 44, 50, 53, 55, 60, 64, 66, 72, 73, 75, 81, 83, 90, 92, 94, 95, 97, 104, 105, 123, 128, 148, 163]}, "(0, 0, ζ)": {"ζ = 0": [0, 0, 0, 18, 39, 44, 44, 48, 51, 57, 61, 61, 64, 65, 68, 71, 77, 79, 85, 90, 91, 93, 96, 100, 101, 103, 116, 132, 149, 157], "ζ = 1/24*": [-1, 2, 4, 18, 39, 44, 44, 48, 51, 57, 60, 61, 64, 65, 68, 71, 77, 80, 85, 90, 91, 93, 96, 100, 101, 103, 116, 132, 149, 157], "ζ = 1/4*": [10, 11, 16, 19, 39, 42, 45, 47, 50, 56, 57, 61, 65, 66, 68, 73, 75, 81, 85, 90, 91, 93, 96, 99, 101, 103, 117, 132, 149, 158], "ζ = 1/2": [14, 16, 21, 23, 37, 43, 45, 45, 47, 54, 57, 58, 65, 66, 67, 74, 76, 82, 85, 89, 91, 94, 96, 98, 101, 103, 117, 133, 149, 159]}}, "density_of_states": {"bin_width_cm-1": 10, "percent_of_modes": [1, 5, 7, 7, 8, 9, 10, 10, 9, 14, 7, 2, 1, 3, 3, 3, 0], "percent_imaginary": 0.1}, "mean_frequency_cm-1": null, "zero_point_energy_meV_per_atom": null, "vibrational_entropy_J_per_K_mol_atoms": null, "isochoric_heat_capacity_J_per_K_mol_atoms": null}, "ground_state": {"method": "r²SCAN+rVV10", "program": "our DFT code", "energy_above_hull_meV_per_atom": 68, "magnetic_order": "ferromagnetic", "kind_of_order_is_decided_in_this_method": false}, "notes_on_the_results": {"notes": ["It isn't settled whether any mode is imaginary. The lowest calculated mode is 7i cm⁻¹ at q = (1/2, 1/2, 1/2). That mode's stiffness is within the calculation's noise of zero. It has 44% of its kinetic energy on I, 42% on Rb and 12% on Br. Rb moves furthest.", "The sums over the modes don't count as values, since they need every mode to be real, which is in doubt. With every imaginary mode taken as a real one of the same size, the sums over the zone give a mean frequency of 74 cm⁻¹, a zero-point energy of 13.7 meV per atom, and at 298 K an entropy of 54.9 and a heat capacity of 24.6 J/(K·mol of atoms). The lowest gap in the spectrum runs from 107 to 116 cm⁻¹.", "The forces are those of its calculated ferromagnetic order at 0 K.", "The remaining notes are on the crystal's structure and ground state.", "The magnetic order is undecided, since the lowest states are too close to rank with confidence. The spins lie 8.3 Å or more apart and hardly couple, so they would be paramagnetic at all but the lowest temperatures."]}, "run_times": {"this_property": ["Our DFT code, r²SCAN+rVV10 single point, 146 runs (spin-polarised): from 11 s (10 atoms, 40 k-points) to 2.3 min (20 atoms, 20 k-points) on 16 vCPUs, summing to 84 min.", "Our DFT code, PBEsol single point (10 atoms, 3×3×3 k-mesh, spin-polarised): 25 s on 4 vCPUs (Intel Xeon).", "Our DFT code, PBEsol relaxation, 2 runs (10 atoms, spin-polarised): 19 s (84 k-points, 2 steps) and 28 s (3×3×3 k-mesh, 7 steps) on 16 vCPUs (Intel Xeon).", "Our DFT code, PBEsol single point with band energies, 2 runs (10 atoms, 84 k-points, spin-polarised): 13 s (bands at 33 k-points) and 22 s (bands at 54 k-points) on 16 vCPUs (AMD EPYC).", "Our DFT code, PBEsol DFPT permittivity and Born charges with their ground state (10 atoms, 36 k-points, further k-points of its own for the field's response, spin-polarised): 41 s on 16 vCPUs (AMD EPYC).", "phonopy, phonon spectrum and thermal properties from given force constants (10 atoms): 2 s on 4 vCPUs (AMD EPYC).", "phonopy, phonon density of states from given force constants (10 atoms): 2 s on 4 vCPUs (AMD EPYC).", "phonopy, phonon dispersion from given force constants (10 atoms): 2 s on 4 vCPUs (AMD EPYC).", "Together these used 23 vCPU-hours."]}}